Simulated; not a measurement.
{"formula": "TaRhPt4", "space_group": "C2/m", "property": "plasma frequency and Fermi velocity", "method": {"name": "r²SCAN", "program": "The DFT code and BoltzTraP2 26.3.1", "known_error": "In our tests on 28 metals, its plasma frequencies missed the measured ones by 13% in the median and were mostly too high, most of all in the magnets Fe and FeSn, at 1.7 and 2.6 times the measured."}, "notes": ["BoltzTraP2 interpolated the bands from 1810 irreducible k-points. The sums over the Fermi surface are at 300 K, without spin–orbit coupling. The plasma frequency is Drude's, unscreened. All electrons are taken to have one mean free path λ, which isn't calculated. Correlations that make electrons heavier are left out."], "values": {"plasma_frequency_eV": 4.49, "rms_fermi_velocity_1e5_m_per_s": 3.89, "resistivity_times_mean_free_path_1e-16_ohm_m2": 10.4, "lowest_plasma_frequency_eV": 4.28, "highest_plasma_frequency_eV": 4.71, "resistivity_times_mean_free_path_along_best_axis_1e-16_ohm_m2": 9.43, "resistivity_times_mean_free_path_along_worst_axis_1e-16_ohm_m2": 12.2}, "structure": {"cell": {"a": 4.832, "b": 8.393, "c": 4.795, "beta": 109.83}, "sites": [["Ta", "2a", 0, 0, 0], ["Rh", "2d", 0, 0.5, 0.5], ["Pt", "4g", 0, 0.3359, 0], ["Pt", "4h", 0, 0.1644, 0.5]], "relaxed_in": "r²SCAN", "starting_structure": "a calculated one from the Alexandria database"}, "ground_state": {"method": "r²SCAN", "program": "dft", "energy_above_hull_meV_per_atom": 43, "magnetic_order": "none"}, "notes_on_the_results": {"notes": ["The plasma frequency is 4.71 eV along a, 4.47 along b and 4.28 normal to the ab plane, with a root mean square of 4.49. On their own k-mesh, these sums have 0.78 states per eV and atom at the Fermi level.", "The resistivity times λ is 9.43 × 10⁻¹⁶ Ω m² at 17° from a, 10.0 along b and 12.2 at 17° from the normal to the ab plane, with a harmonic mean of 10.4."]}, "run_times": {"this_property": ["r²SCAN single point with band energies, 6 runs (6 atoms, 8×8×8 k-mesh): from 7 s (bands at 251 k-points) to 24 s (bands at 905 k-points) on 16 vCPUs, summing to 75 s.", "BoltzTraP2, band interpolation and Boltzmann transport, 3 runs (6 atoms, 6 bands): from 4 s (251 irreducible k-points) to 25 s (1,810 irreducible k-points) on 4 vCPUs (AMD EPYC), summing to 35 s.", "Together these used 22 vCPU-minutes."]}}